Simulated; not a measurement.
{"formula": "Y3Sc", "space_group": "P-6m2", "property": "plasma frequency and Fermi velocity", "method": {"name": "r²SCAN", "program": "The DFT code and BoltzTraP2 26.3.1", "known_error": "In our tests on 28 metals, its plasma frequencies missed the measured ones by 13% in the median and were mostly too high, most of all in the magnets Fe and FeSn, at 1.7 and 2.6 times the measured."}, "notes": ["BoltzTraP2 interpolated the bands from 148 irreducible k-points. The sums over the Fermi surface are at 300 K, without spin–orbit coupling. The plasma frequency is Drude's, unscreened. All electrons are taken to have one mean free path λ, which isn't calculated. Correlations that make electrons heavier are left out.", "These are the figures of the magnetic order that is given, and can change much with that order.", "The remaining notes are on the crystal's structure and ground state.", "r²SCAN can give a metal moments that are too large, or that the real one lacks, and can choose the wrong order."], "caution": "The crystal's structure or ground state is in some doubt; see the notes after the results.", "values": {"plasma_frequency_eV": 2.62, "rms_fermi_velocity_1e5_m_per_s": 3.3, "resistivity_times_mean_free_path_1e-16_ohm_m2": 24.8, "lowest_plasma_frequency_eV": 2.54, "highest_plasma_frequency_eV": 2.66, "resistivity_times_mean_free_path_along_best_axis_1e-16_ohm_m2": 24.2, "resistivity_times_mean_free_path_along_worst_axis_1e-16_ohm_m2": 25.9, "spin_polarisation_of_current_percent": 30}, "structure": {"cell": {"a": 3.564, "c": 11.467}, "sites": [["Y", "1a", 0, 0, 0], ["Y", "2h", "1/3", "2/3", 0.2598], ["Sc", "1b", 0, 0, 0.5]], "relaxed_in": "r²SCAN", "starting_structure": "a calculated one from the Alexandria database"}, "ground_state": {"method": "r²SCAN", "program": "dft", "energy_above_hull_meV_per_atom": 40, "magnetic_order": "ferromagnetic", "kind_of_order_is_decided_in_this_method": false}, "notes_on_the_results": {"notes": ["The plasma frequency is 2.66 eV in the ab plane and 2.54 along c, with a root mean square of 2.62.", "The resistivity times λ is 24.2 × 10⁻¹⁶ Ω m² in the ab plane and 25.9 along c, with a harmonic mean of 24.8.", "The mean plasma frequency is 2.11 eV for the majority spin and 1.55 eV for the minority spin, which add in squares. In these sums the two spins have 0.39 and 0.37 states per eV and atom, with root-mean-square velocities of 3.71 and 2.80 × 10⁵ m/s. With one relaxation time, the current's spin polarisation is 30%, in favour of the majority spin.", "The remaining notes are on the crystal's structure and ground state.", "Another structure of this formula, one built by analogy with a form of Ho₃Sc, in space group P6_3/mmc, lies 18 meV per atom below the crystal.", "The magnetic order is undecided, since the lowest states are too close to rank with confidence."]}, "run_times": {"this_property": ["r²SCAN single point with band energies, 3 runs (4 atoms, 2,166 k-points, spin-polarised): from 12 s (bands at 148 k-points) to 25 s (bands at 63 k-points) on 16 vCPUs, summing to 53 s.", "BoltzTraP2, band interpolation and Boltzmann transport, 2 runs (4 atoms, 13 bands): 5 s (63 irreducible k-points) and 5 s (148 irreducible k-points) on 4 vCPUs (Intel Xeon).", "Together these used 15 vCPU-minutes."]}}